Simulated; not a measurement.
{"formula": "NaBiO3", "space_group": "R-3", "property": "relaxed structure and ground state", "method": {"name": "PBEsol", "program": "dft", "in_general": "The crystal is relaxed with density functional theory in a plane-wave PAW code, using PBEsol, a GGA functional, with spin. DFT starts from a learned potential's guess (PET-MAD or PET-OMat) where that lies near the starting structure, and from the starting structure too where the guess goes far. A few collinear magnetic orders are tried wherever a moment survives, and the relaxation keeps the starting symmetry unless such an order lowers it. All this is at 0 K, for perfectly ordered crystals, without zero-point energy, spin–orbit coupling, a Hubbard U or long-range dispersion forces."}, "structure": {"cell": {"a": 5.599, "c": 16.019}, "sites": [["Na", "6c", 0, 0, 0.1377], ["Bi", "6c", 0, 0, 0.3428], ["O", "18f", 0.0168, 0.3881, 0.9253]], "relaxed_in": "PBEsol", "starting_structure": "a measured one from the Crystallography Open Database", "before_relaxation": {"space_group": "R-3", "cell": {"a": 5.567, "c": 15.989}, "sites": [["Na", "6c", 0, 0, 0.1446], ["Bi", "6c", 0, 0, 0.3428], ["O", "18f", 0.0174, 0.3888, 0.9256]]}}, "values": {"volume_Å3_per_atom": 14.5, "density_g_per_cm3": 6.41, "formation_energy_eV_per_atom": -1.209, "band_gap_eV": 1.28, "least_direct_gap_eV": 1.41, "magnetic_order": "none"}, "measured": ["Measured at an unlisted temperature: a = 5.567 Å and c = 15.989 Å (Kumada et al., Materials Research Bulletin 35, 2397, 2000; COD 1526788). The relaxed volume is 1.3% larger. In the measured cell, the relaxed fractional coordinates put every atom within 0.11 Å of its measured place."], "notes_on_the_results": {"notes": ["Relaxed NaBiO₃: space group R-3, 10 atoms in the primitive cell, 14.50 Å³ per atom, 6.41 g/cm³", "Neighbours: Na has 6 O (3 at 2.35 and 3 at 2.56 Å) [NaO₆ octahedron, angles 69 to 103°]. Bi has 6 O (3 at 2.10 and 3 at 2.15 Å) [BiO₆ octahedron, angles 81 to 98°]. O has 2 Bi at 2.10 and 2.15 Å and 2 Na at 2.35 and 2.56 Å. The shortest Bi–Bi distance is 3.25 Å, Na–Bi 3.29 Å and Na–Na 3.36 Å.", "Formation energy: −1.209 eV per atom, from bcc Na (space group Im-3m), rhombohedral Bi (space group R-3m) and O₂ molecules.", "Magnetism: no moments survive from a start with parallel spins.", "Band gap (PBEsol): 1.28 eV, indirect, from a point near k = (0.56, −0.39, 0.44) to Γ. The least direct gap is 1.41 eV, at Γ. Here k is in the reciprocal axes of the conventional cell."]}, "run_times": {"this_calculation": ["PBEsol single point, 2 runs (10 atoms): 6 s (4×4×4 k-mesh, spin-polarised) and 8 s (320 k-points) on 4 vCPUs (Intel Xeon).", "PBEsol relaxation (10 atoms, 4×4×4 k-mesh, 7 steps): 7 s on 4 vCPUs (Intel Xeon).", "PBEsol single point with band energies, 2 runs (10 atoms, 4×4×4 k-mesh): 5 s (bands at 41 k-points) and 8 s (bands at 89 k-points) on 4 vCPUs (Intel Xeon).", "Together these used 2.3 vCPU-minutes."]}}